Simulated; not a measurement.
{"formula": "Rb2MgSnF6", "space_group": "Fm-3m", "property": "band gap", "method": {"name": "HSE06, without phonons or spin–orbit coupling, but for the values that name the coupling", "program": "dft"}, "notes": ["The change that spin–orbit coupling makes to the gap is from HSE06 made self-consistent with it."], "values": {"band_gap_eV": 5.44, "gap_type": "indirect", "valence_top_at": "W", "conduction_bottom_at": "L", "least_direct_gap_eV": 5.6, "least_direct_gap_at": "L", "band_gap_with_spin_orbit_eV": 5.39, "least_direct_gap_with_spin_orbit_eV": 5.54}, "structure": {"cell": {"a": 8.716}, "sites": [["Rb", "8c", 0.25, 0.25, 0.25], ["Mg", "4a", 0, 0, 0], ["Sn", "4b", 0.5, 0.5, 0.5], ["F", "24e", 0.229, 0, 0]], "relaxed_in": "r²SCAN", "starting_structure": "a calculated one from the Alexandria database"}, "ground_state": {"method": "r²SCAN", "program": "dft", "energy_above_hull_meV_per_atom": 78, "band_gap_eV": 4.66, "band_gap_with_spin_orbit_eV": 4.59, "magnetic_order": "none"}, "notes_on_the_results": {"on_the_method": {"known_error": "In our tests on ten ionic halides to which it gave 4 to 6 eV, HSE06 was 1.1 to 2.6 eV narrower than the measured band gap."}}, "run_times": {"this_property": ["HSE06 single point with band energies, 2 runs (10 atoms, 3×3×3 k-mesh): 9 s (bands at 3 k-points) and 9 s (bands at 2 k-points) on 16 vCPUs (Intel Xeon).", "HSE06+SOC single point with band energies (10 atoms, 3×3×3 k-mesh, bands at 2 k-points): 58 s on 16 vCPUs (Intel Xeon).", "Together these used 20 vCPU-minutes."]}}